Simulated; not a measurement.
{"formula": "NbS2", "space_group": "P-6m2", "property": "orbital make-up of the electronic states", "method": {"name": "r²SCAN+rVV10, with Löwdin's projections of the states", "program": "our DFT code", "known_error": "In our tests on 61 crystals, our DFT code and VASP agreed within 0.05 eV on a centre and 1 point on a share nine times in ten, but another choice of orbitals often changes a share by 10 to 60% of itself, and typically moves a centre by 0.1 eV, or by 0.3 for an early metal's d and 0.7 for a metal's p."}, "notes": ["Our DFT code projects the states on free atoms' orbitals, made orthogonal by Löwdin's method, and our own script averages over energy, so counts and shares are approximate.", "A shell's centre is the mean energy of the middle 80% of its filled states, over all its element's atoms, and its marks are the means around their 10% and 90% points. Its count includes its share of the bonds, so a formally empty shell has one too.", "Energies are from the valence-band top, and states are counted down to −17 eV. A shell may have gaps between its marks, so its centre is a mean and needn't be a level. Weight in a distant band can pull a mark far out, and the centre too.", "The shares of the highest filled and the lowest empty state are means over any states that are degenerate with them. Those within 0.3 eV can differ, since a flatter band nearby can outweigh that state.", "The rest of the states lies in shells that aren't named, such as most elements' outer s, or in no orbital, as between the atoms. Most metals' empty p shells aren't projected on, so their neighbours' counts and shares take in part of that weight.", "The remaining notes are on the crystal's structure and ground state.", "r²SCAN+rVV10 can choose the wrong magnetic order, or give one to a crystal that really has none."], "caution": "The crystal's structure or ground state is in some doubt; see the notes after the results.", "structure": {"cell": {"a": 3.339, "c": 6.683}, "sites": [["Nb", "1a", 0, 0, 0], ["S", "2h", "1/3", "2/3", 0.2334]], "relaxed_in": "r²SCAN+rVV10", "starting_structure": "a calculated one from the Alexandria database"}, "values": {"filled_shells": {"Nb 4d": {"electrons_per_atom": 4.0, "centre_eV": null, "lower_mark_eV": null, "upper_mark_eV": -0.4}, "S 3p": {"electrons_per_atom": 4.4, "centre_eV": -3.0, "lower_mark_eV": -5.0, "upper_mark_eV": -1.2}}, "shares_within_0.3_eV_of_the_valence_band_top_percent": {"Nb 4d": 69, "S 3p": 25, "the rest": 5}, "shares_within_0.3_eV_of_the_conduction_band_bottom_percent": {"Nb 4d": 77, "S 3p": 18, "the rest": 5}, "shares_of_the_highest_filled_state_percent": {"Nb 4d": 67, "S 3p": 26, "the rest": 7}, "shares_of_the_lowest_empty_state_percent": {"Nb 4d": 80, "S 3p": 15, "the rest": 5}}, "ground_state": {"method": "r²SCAN+rVV10", "program": "our DFT code", "energy_above_hull_meV_per_atom": 28, "magnetic_order": "antiferromagnetic", "kind_of_order_is_decided_in_this_method": false}, "notes_on_the_results": {"notes": ["Part of Nb 4d lies far down, among the s bands, which pull its lower mark down to −9.1 eV, and can pull its centre too, which comes out at −3.20 eV, so neither is given as a value.", "The remaining notes are on the crystal's structure and ground state.", "The crystal lies 28 meV per atom above another structure of this formula, one from the Materials Project in space group P6_3/mmc.", "The magnetic order is undecided, since the lowest states are too close to rank with confidence.", "In its magnetic order, a distortion shifts atoms by up to 0.01 Å, which is averaged out in the structure that is given.", "Calculated moments can open a gap as narrow as this crystal's in one that is really a metal, as r²SCAN's do in TaSe₂, though a real gap may also be wider."]}, "run_times": {"this_property": ["Our DFT code, r²SCAN+rVV10 single point with density of states (12 atoms, 198 k-points, 765-point k-mesh for the density of states, spin-polarised): 71 s on 16 vCPUs (Intel Xeon)."]}}